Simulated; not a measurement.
{"formula": "PrPdGa", "space_group": "Pnma", "property": "Bader charges", "method": {"name": "r²SCAN, with Bader's analysis of the density", "program": "our DFT code", "known_error": "In our tests on ten compounds of lanthanides with 4f in the core, our DFT code's charge on the lanthanide was 0.03 to 0.08 e higher than VASP's, and no other element's differed by more."}, "notes": ["A Bader charge is not an oxidation state: in a salt it's usually smaller, and in an alloy it also counts how the atoms share the space.", "Our own script averages the atoms' charges, and gives any maximum of the density on a bond between two like atoms of a non-metal or metalloid to those atoms.", "Electrons between the atoms, as in an electride, count as an atom's unless the density has a maximum there.", "The remaining notes are on the crystal's structure and ground state.", "Pr is calculated as trivalent, with its 4f electrons held in the core, so their moment and levels are left out. Its PAW file is pslibrary's, regenerated with an added f projector that was set by agreement with VASP."], "caution": "The crystal's structure or ground state is in some doubt; see the notes after the results.", "structure": {"cell": {"a": 7.253, "b": 4.584, "c": 7.663}, "sites": [["Pr", "4c", 0.0229, 0.25, 0.1968], ["Pd", "4c", 0.2941, 0.25, 0.9068], ["Ga", "4c", 0.1737, 0.25, 0.5795]], "relaxed_in": "r²SCAN", "starting_structure": "a calculated one from the Materials Project"}, "values": {"mean_charges_e": {"Pr": 1.45, "Pd": -1.2, "Ga": -0.25}, "mean_basin_volumes_Å3": {"Pr": 21.0, "Pd": 23.7, "Ga": 19.0}}, "ground_state": {"method": "r²SCAN", "program": "our DFT code", "energy_above_hull_meV_per_atom": 0, "magnetic_order_without_4f_moments": "none"}, "notes_on_the_results": {"notes": ["The remaining notes are on the crystal's structure and ground state.", "Learned potentials relaxed some other structures of this formula and put them higher, and DFT didn't calculate them, so one may still be lower."]}, "run_times": {"this_property": ["Our DFT code, r²SCAN single point with Bader charges (12 atoms, 350 k-points): 22 s on 16 vCPUs (AMD EPYC)."]}}